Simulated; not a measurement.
{"formula": "Co2Ge3S3", "space_group": "R-3", "property": "surface energy and band edges", "of": {"face": "(1 1 -2 0)", "terminations": ["half a plane of S, with Ge at 0.09 Å beneath it as cut", "half a plane of S, with Ge2S2 at 0.79 Å beneath it as cut"]}, "method": {"name": "r²SCAN on a slab", "program": "dft", "known_error": "In our r²SCAN tests on ten faces, ionisation energies were 0.8 eV too low on average and up to 1.7 (MgO and ZnO), and seven faces' affinities 0.4 eV off on average and up to 1.2; the surface energy is untested."}, "notes": ["The slab has no spin, so any moment that Co would take up at the face is left out.", "The band edges given are the crystal's own.", "Broken Ge–S bonds may be left dangling, and a face that rebonds can have a far lower energy and other band edges.", "The surface stress is rough: in our test on one face of a metal, it went from 0.8 to 1.9 N/m with the mesh and the thickness.", "The cut leaves half of one plane on each side, and a face that ends in a whole plane can have very different values.", "The slab's two sides differ, so its energy and stress are their means, and any pair of numbers is in the order of the terminations.", "The slab is bare and stoichiometric. A learned potential (PET-OMat) chose its cut and starting positions, from which r²SCAN relaxed it, with its middle held. A reconstruction may have been missed."], "caution": "Some of these results are doubtful; see the notes after them.", "values": {"mean_surface_energy_J_per_m2": 1.31, "ionisation_energy_eV": [4.75, 4.89], "electron_affinity_eV": [4.01, 4.14], "work_function_eV": [4.77, 4.9], "mean_tensile_surface_stress_averaged_over_directions_N_per_m": 0.2, "outer_atoms_move_out_from_slab_middle_A": [{"S": -0.2}, {"S": -0.08}]}, "structure": {"cell": {"a": 11.304, "c": 13.877}, "sites": [["Co", "6c", 0, 0, 0.2447], ["Co", "18f", 0.0004, 0.4981, 0.7563], ["Ge", "18f", 0.0109, 0.8376, 0.3396], ["Ge", "18f", 0.0602, 0.4557, 0.6057], ["S", "18f", 0.0189, 0.8381, 0.8345], ["S", "18f", 0.0538, 0.4529, 0.1002]], "relaxed_in": "r²SCAN", "starting_structure": "a calculated one from the Materials Project", "slab": {"atoms": 192, "thickness_A": 17.0, "surface_cell": {"a": 11.32, "b": 16.0, "gamma": 90.1}}}, "ground_state": {"method": "r²SCAN", "program": "dft", "energy_above_hull_meV_per_atom": 0, "magnetic_order": "none"}, "notes_on_the_results": {"notes": ["The slab has next to no gap, because its faces have states of their own or charge passes between them. Moments or a larger reconstruction could open a gap and lower the energy.", "HSE06 wasn't run on this slab, and so gives no band edges, but it gives the crystal a gap of 1.19 eV. If this gap lies between the filled and the empty d levels of Co, HSE06 may overstate it, since in pyrite it sets such levels over 1 eV farther apart than GW does (Zhang and Jiang, 2021, Front. Chem. 9, 747972).", "The cut breaks 5.5 Co–S (2.24 to 2.27 Å), 4.4 Co–Ge (2.29 to 2.31 Å) and 3.3 Ge–S (2.37 to 2.56 Å) bonds per nm², for the two new faces together.", "Another cut of this face gives 1.3 J/m², as the mean of its two sides.", "The remaining notes are on the crystal's structure and ground state.", "At its size, the gap in r²SCAN is typically 20 to 40% too narrow, by our tests, and can be under half the real one."]}, "run_times": {"this_property": ["The learned potential PET-OMat, first guess at the structure, which DFT may not use (32 atoms): 10 s on 4 vCPUs (Intel Xeon).", "The learned potential PET-OMat, screening and relaxations of candidate slabs, 4 runs: from 2.1 min (at most 128 atoms, 1 face) to 7.5 min (at most 128 atoms, 13 faces) on 16 vCPUs (AMD EPYC), summing to 15 min.", "r²SCAN single point, 38 runs: from 20 s (32 atoms, 80 k-points) to 17 min (192 atoms, 20 k-points, cell with vacuum) on 16 vCPUs (AMD EPYC), summing to 2.4 h.", "r²SCAN relaxation in a fixed cell, 14 runs (cell with vacuum): from 61 s (64 atoms, 6 k-points, 7 steps) to 8.1 min (128 atoms, 12 k-points, 5 steps) on 16 vCPUs (AMD EPYC), summing to 47 min.", "r²SCAN relaxation in a fixed cell, 2 runs (192 atoms, 12 k-points, cell with vacuum, 7 steps): 8.6 to 9.3 min each on 32 vCPUs (AMD EPYC).", "r²SCAN single point with band energies, 6 runs: from 6 s (32 atoms, 54 k-points, bands at 1 k-point) to 24 min (192 atoms, 20 k-points, bands at 14 k-points, cell with vacuum) on 16 vCPUs (AMD EPYC), summing to 63 min.", "r²SCAN single point with band energies (32 atoms, 32 k-points, bands at 1 k-point): 18 s on 4 vCPUs (AMD EPYC).", "HSE06 single point with band energies (32 atoms, 32 k-points, bands at 1 k-point): 50 s on 32 vCPUs (AMD EPYC).", "HSE06 single point (32 atoms, 32 k-points): 4.5 min on 16 vCPUs (AMD EPYC).", "HSE06 single point, 4 runs (64 atoms, cell with vacuum): from 5.3 min to 7.2 min (both of those: 6 k-points) on 16 vCPUs (AMD EPYC), summing to 26 min.", "Together these used 89 vCPU-hours.", "These runs were for 6 cuts of its faces together."]}}